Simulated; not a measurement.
{"formula": "Na5AuSb2", "space_group": "R-3m", "property": "Mössbauer parameters", "of": {"nucleus": "197Au"}, "method": {"name": "r²SCAN+rVV10", "program": "dft", "known_error": "Those of linear gold(I) were 11 to 38% too small, and those of square-planar gold(III) up to 1.9 mm/s off, most of all where the measured one is near zero."}, "notes": ["Spin–orbit coupling is left out, which can move the gradients at and beside Au and Sb. In our tests it moved some heavy elements' by next to nothing, and Bi's in Bi₂Se₃ by over half.", "The line was fitted to shifts from −1.47 to +2.45 mm/s, so one outside that range may be further off.", "The remaining notes are on the crystal's structure and ground state.", "Without spin–orbit coupling, a narrow gap in r²SCAN+rVV10 of a compound of Sb, Te, Hg or Tl can be too wide as well as too narrow.", "With spin–orbit coupling a gap in r²SCAN+rVV10 is usually too narrow, so it needn't be nearer the real one than the gap without."], "values": {"sites": {"Au": {"isomer_shift_mm_per_s": null, "quadrupole_splitting_mm_per_s": -5.55, "Vzz_1e21_V_per_m2": -52.4, "asymmetry": 0, "Vzz_axis": "along c (towards a neighbouring Sb)"}}}, "structure": {"cell": {"a": 5.249, "c": 26.983}, "sites": [["Na", "3a", 0, 0, 0], ["Na", "6c", 0, 0, 0.1248], ["Na", "6c", 0, 0, 0.2815], ["Au", "3b", 0, 0, 0.5], ["Sb", "6c", 0, 0, 0.4028]], "relaxed_in": "r²SCAN+rVV10", "starting_structure": "a calculated one from the Open Quantum Materials Database"}, "ground_state": {"method": "r²SCAN+rVV10", "program": "dft", "energy_above_hull_meV_per_atom": 11, "magnetic_order": "none"}, "notes_on_the_results": {"notes": ["The parameters are for atoms at rest. Velocities are for the γ ray of 77.3 keV. The splitting has the sign of eQVzz, for the ground level's tabulated quadrupole moment Q of +547 mb (Stone, IAEA, INDC(NDS)-0833, 2021).", "At Au the isomer shift comes out as +3.90 mm/s.", "By Löwdin's projections in the DFT code, Au's d orbitals hold 9.78 electrons, and dxy + dx²−y² − (dxz + dyz)/2 − dz² is +0.15, with z along the axis of Vzz. These counts move charge from anions to cations, so they compare only between sites with like neighbours, and to about 0.03 electron. A positive imbalance makes Vzz more positive, but uneven p orbitals, which aren't counted, often outweigh it.", "The isomer shift is against a source in Pt, from the density at the nucleus by a straight line that is fitted to the measured shifts of 12 sites. It misses those by nearly a fifth of their range, so the shift isn't given as a value."]}, "run_times": {"this_property": ["r²SCAN+rVV10 single point with electric field gradients (8 atoms, 196 k-points): 20 s on 4 vCPUs (Intel Xeon).", "r²SCAN+rVV10 single point (8 atoms, 196 k-points): 27 s on 4 vCPUs (Intel Xeon).", "Together these used 3.1 vCPU-minutes."]}}